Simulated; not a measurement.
{"formula": "Zr3Ni3PdAs4", "space_group": "Pm", "property": "relaxed structure and formation energy", "method": {"name": "r²SCAN", "program": "dft", "known_error": "On compounds other than oxides and halides in our tests, it missed measured formation enthalpies by 0.06 eV per atom and volumes by 1.6% on average. Its competing phases and elements may have used any of our builds. Put on one zero, their energies agreed within 0.13 meV per atom in nine of ten, but about one magnetic run in fifty ended in another state."}, "notes": ["A learned potential took the relaxation's first steps, and DFT finished it. No distortion of lower symmetry was looked for, except any that an order of spins or orbitals brings, so the crystal may be unstable against one.", "The hull is built from a list of measured and predicted phases of these elements, in the same method. Most of those were relaxed by a learned potential and then loosely by DFT, which in a few left the potential's cell as it was.", "In our tests the cohesive energies of 22 transition metals missed by 0.4 eV per atom on average, and a compound carries its elements' errors in proportion.", "The states at the Fermi level are averaged over about 0.1 eV.", "A label such as Zr1 counts that element's sites, in the structure's order.", "Our list of phases has no other structure of this formula, so none was compared."], "structure": {"cell": {"a": 6.557, "b": 3.839, "c": 7.324, "beta": 90.05}, "sites": [["Zr", "1a", 0, 0, 0], ["Zr", "1a", 0.4876, 0, 0.8721], ["Zr", "1b", 0.5438, 0.5, 0.4891], ["Ni", "1a", 0.3938, 0, 0.2409], ["Ni", "1b", 0.1793, 0.5, 0.7426], ["Ni", "1b", 0.6421, 0.5, 0.1228], ["Pd", "1a", 0.8773, 0, 0.6106], ["As", "1a", 0.2579, 0, 0.5534], ["As", "1a", 0.7655, 0, 0.2872], ["As", "1b", 0.2753, 0.5, 0.0799], ["As", "1b", 0.7806, 0.5, 0.8163]], "relaxed_in": "r²SCAN", "before_relaxation": {"source": "a calculated one from the Open Quantum Materials Database", "space_group": "Pm", "cell": {"a": 6.564, "b": 3.857, "c": 7.411, "beta": 90.08}, "sites": [["Zr", "1a", 0, 0, 0], ["Zr", "1a", 0.4878, 0, 0.8692], ["Zr", "1b", 0.5469, 0.5, 0.4901], ["Ni", "1a", 0.3965, 0, 0.2404], ["Ni", "1b", 0.1785, 0.5, 0.7403], ["Ni", "1b", 0.6482, 0.5, 0.1228], ["Pd", "1a", 0.8801, 0, 0.6115], ["As", "1a", 0.2593, 0, 0.5504], ["As", "1a", 0.7715, 0, 0.289], ["As", "1b", 0.2783, 0.5, 0.0778], ["As", "1b", 0.782, 0.5, 0.8161]]}}, "values": {"formation_energy_eV_per_atom": -0.868, "energy_above_hull_meV_per_atom": 41, "cohesive_energy_eV_per_atom": 5.11, "band_gap_eV": 0.0, "states_at_fermi_level_per_eV_per_atom": 0.16, "unenhanced_sommerfeld_coefficient_mJ_per_K2_per_mol_of_atoms": 0.37, "density_g_per_cm3": 7.71, "volume_Å3_per_atom": 16.76, "magnetic_order": "none", "dimensions_of_bonding": 3, "is_polar": true, "nearest_neighbours_Å": {"Ni–As": 2.38, "Pd–As": 2.48, "Zr–As": 2.61}, "neighbours": {"Zr1": "5 As (1 at 2.61, 2 at 2.70 and 2 at 2.75 Å), 5 Ni (2 at 2.94, 1 at 3.13 and 2 at 3.16 Å), 1 Pd at 2.96 Å and 2 Zr at 3.33 and 3.49 Å [1 more As at 3.68 Å]", "Zr2": "5 As (2 at 2.75, 1 at 2.78 and 2 at 2.82 Å), 5 Ni (1 at 2.77, 2 at 2.84 and 2 at 2.94 Å), 1 Pd at 3.19 Å and 4 Zr (1 at 3.33, 2 at 3.42 and 1 at 3.49 Å) [1 more As at 3.54 Å]", "Zr3": "5 As (2 at 2.72, 2 at 2.83 and 1 at 2.85 Å), 4 Ni (1 at 2.76, 2 at 2.82 and 1 at 3.03 Å), 2 Pd at 3.04 Å and 2 Zr at 3.42 Å [1 more As at 3.47 Å]", "Ni1": "4 As (2 at 2.38 and 2 at 2.46 Å), 2 Ni at 2.66 Å and 4 Zr (1 at 2.77, 2 at 2.82 and 1 at 3.13 Å) [NiAs₄ tetrahedron, angles 103 to 113°]", "Ni2": "4 As (2 at 2.42, 1 at 2.55 and 1 at 2.67 Å), 2 Pd at 2.92 Å and 5 Zr (4 at 2.94 and 1 at 3.03 Å) [NiAs₄ tetrahedron, uneven bonds, angles 93 to 120°]", "Ni3": "4 As (2 at 2.41, 1 at 2.42 and 1 at 2.43 Å), 2 Ni at 2.66 Å and 5 Zr (1 at 2.76, 2 at 2.84 and 2 at 3.16 Å) [NiAs₄ tetrahedron, angles 105 to 113°]", "Pd": "4 As (1 at 2.48, 2 at 2.52 and 1 at 2.53 Å), 2 Ni at 2.92 Å and 4 Zr (1 at 2.96, 2 at 3.04 and 1 at 3.19 Å) [PdAs₄ tetrahedron, angles 98 to 120°]", "As1 and As2": "3 Ni at 2.41 to 2.46 Å, 1 Pd at 2.48 to 2.53 Å and 3 Zr at 2.61 to 2.83 Å", "As3": "4 Ni (2 at 2.38, 1 at 2.43 and 1 at 2.55 Å) and 4 Zr (2 at 2.70 and 2 at 2.82 Å)", "As4": "2 Ni at 2.42 and 2.67 Å, 2 Pd at 2.52 Å and 5 Zr (4 at 2.75 and 1 at 2.85 Å)"}, "shortest_distances_of_other_pairs_Å": {"Pd–Pd": 3.84}, "lowest_mixture_of_other_formulas": [{"formula": "Zr2Ni3As3", "space_group": "Pnma", "share_of_atoms": 0.661, "formation_energy_eV_per_atom": -0.861, "structure_is_from": "OQMD"}, {"formula": "Zr3Pd4As4", "space_group": "Pm", "share_of_atoms": 0.182, "formation_energy_eV_per_atom": -0.934, "structure_is_from": "OQMD"}, {"formula": "Zr2NiAs2", "space_group": "P6_3/mmc", "share_of_atoms": 0.124, "formation_energy_eV_per_atom": -1.142, "structure_is_from": "the Materials Project"}, {"formula": "ZrPd3", "space_group": "P6_3/mmc", "share_of_atoms": 0.033, "formation_energy_eV_per_atom": -0.847, "structure_is_from": "the Materials Project"}], "energy_above_that_mixture_meV_per_atom": 41}, "notes_on_the_results": {"notes": ["Through its 5 As, Zr1 shares edges with 4 Zr, 5 Ni and 1 Pd, and corners with 8 Zr (Zr–As–Zr 134 to 141°), 5 Ni and 3 Pd. Through its 5 As, Zr2 shares edges with 6 Zr, 5 Ni and 1 Pd, and corners with 4 Zr (Zr–As–Zr 134 to 141°), 5 Ni and 3 Pd. Through its 5 As, Zr3 shares edges with 4 Zr, 4 Ni and 2 Pd, and corners with 4 Zr (Zr–As–Zr 134 to 137°), 6 Ni and 2 Pd. Through its 4 As, Ni1 shares edges with 4 Zr and 2 Ni, and corners with 6 Zr, 6 Ni (Ni–As–Ni 107 to 128°) and 2 Pd. Through its 4 As, Ni2 shares edges with 5 Zr and 2 Pd, and corners with 5 Zr and 8 Ni (Ni–As–Ni 105 to 128°). Through its 4 As, Ni3 shares edges with 5 Zr and 2 Ni, and corners with 5 Zr, 4 Ni (Ni–As–Ni 106 to 124°) and 4 Pd. Through its 4 As, Pd shares edges with 4 Zr and 2 Ni, and corners with 8 Zr, 6 Ni and 2 Pd (Pd–As–Pd 99°).", "The formation energy is relative to ω-Zr (lower in r²SCAN than its usual form), ferromagnetic fcc Ni, fcc Pd (ferromagnetic in r²SCAN, unlike the real metal; the moments lower that metal by about 10 meV per Pd atom) and black As (not its usual form).", "No lower state came from starting with parallel spins.", "It has no gap, as the valence and conduction bands overlap, by at least 0.35 eV."]}, "run_times": {"relaxation_and_ground_state": ["The learned potential PET-OMat, first guess at the structure, which DFT may not use (11 atoms): 8 s on 4 vCPUs (Intel Xeon).", "r²SCAN single point, 2 runs (11 atoms): 23 s (168 k-points, light settings) and 32 s (48 k-points, spin-polarised) on 4 vCPUs (AMD EPYC).", "r²SCAN single point, 3 runs (11 atoms): from 14 s (168 k-points, spin-polarised, light settings) to 20 s (480 k-points) on 16 vCPUs (AMD EPYC), summing to 50 s.", "r²SCAN relaxation (11 atoms, 210 k-points, 5 steps): 18 s on 16 vCPUs (AMD EPYC).", "r²SCAN single point with band energies, 3 runs (11 atoms, 240 k-points): from 17 s (bands at 45 k-points) to 66 s (bands at 1,108 k-points) on 16 vCPUs (AMD EPYC), summing to 2.0 min.", "Together these used 54 vCPU-minutes."]}}